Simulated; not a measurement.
{"formula": "CaSn2O5", "space_group": "Cmcm", "property": "electric field gradients and quadrupole couplings", "method": {"name": "r²SCAN", "program": "dft", "known_error": "In our tests on 74 crystals, 83 quadrupole couplings of various elements lay typically 10% from the measured ones, and within 25% four times in five, though small ones can be far off."}, "notes": ["The gradients are for atoms at rest. Vzz is the tensor's principal value of largest size. A coupling is the size of eQVzz/h, for the isotope's tabulated quadrupole moment Q (Stone, IAEA, INDC(NDS)-0833, 2021). A site's number counts its element's sites in the structure's order.", "Spin–orbit coupling is left out, which can move the gradients at and beside Sn. In our tests it moved some heavy elements' by next to nothing, and Bi's in Bi₂Se₃ by over half.", "The remaining notes are on the crystal's structure and ground state.", "The gap of an oxide of Zn, Cd, In or tetravalent Sn in r²SCAN is often half the real one."], "caution": "Some of these results are doubtful; see the notes after them.", "values": {"sites": {"Ca": {"Vzz_1e21_V_per_m2": 2.97, "asymmetry": 0.5, "isotope": "43Ca", "quadrupole_coupling_size_MHz": 2.93, "highest_NQR_line_MHz": 0.611}, "Sn": {"Vzz_1e21_V_per_m2": 4.32, "asymmetry": 0.89}, "O1": {"Vzz_1e21_V_per_m2": 10.8, "asymmetry": 0.33, "Vzz_axis": "along c", "isotope": "17O", "quadrupole_coupling_size_MHz": 6.67, "highest_NQR_line_MHz": 1.96}, "O2": {"Vzz_1e21_V_per_m2": 7.67, "asymmetry": 0.47, "Vzz_axis": "at 34° to its shortest bond (to Sn)", "isotope": "17O", "quadrupole_coupling_size_MHz": 4.75, "highest_NQR_line_MHz": 1.37}, "O3": {"Vzz_1e21_V_per_m2": -7.93, "asymmetry": 0.68, "Vzz_axis": "at 83° to its shortest bond (to Sn)", "isotope": "17O", "quadrupole_coupling_size_MHz": 4.91, "highest_NQR_line_MHz": 1.37}}}, "structure": {"cell": {"a": 3.946, "b": 10.77, "c": 10.73}, "sites": [["Ca", "4c", 0, 0.1931, 0.25], ["Sn", "8f", 0, 0.1321, 0.5629], ["O", "4c", 0, 0.8034, 0.25], ["O", "8f", 0, 0.0475, 0.1088], ["O", "8f", 0, 0.3068, 0.0524]], "relaxed_in": "r²SCAN", "starting_structure": "a calculated one from the Alexandria database"}, "ground_state": {"method": "r²SCAN", "program": "dft", "energy_above_hull_meV_per_atom": 98, "magnetic_order": "none"}, "notes_on_the_results": {"notes": ["By Löwdin's projections, O1's p orbital along the axis of Vzz holds 1.52 electrons, and the two across it 1.78 each on average; O2's p orbital along the axis of Vzz holds 1.56 electrons, and the two across it 1.76 each on average; O3's p orbital along the axis of Vzz holds 1.83 electrons, and the two across it 1.62 each on average. These counts move charge from anions to cations, so they compare only between sites with like neighbours, and to about 0.03 electron. In our tests such counts followed large changes of a gradient, but not always those of about 10%.", "Where the asymmetry is near 1, Vzz's sign and axis say little.", "The remaining notes are on the crystal's structure and ground state.", "Another structure of this formula, one built by analogy in space group P-1, lies 29 meV per atom below the crystal."]}, "run_times": {"this_property": ["r²SCAN single point with electric field gradients (16 atoms, 180 k-points): 16 s on 4 vCPUs (AMD EPYC).", "r²SCAN single point (16 atoms, 180 k-points): 24 s on 4 vCPUs (AMD EPYC).", "Together these used 2.7 vCPU-minutes."]}}